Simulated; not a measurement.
{"material": "amorphous Hf₇₁Al₂₉ oxynitride with 49% N", "nominal_atomic_percent": {"Al": 11.65, "Hf": 28.51, "N": 29.32, "O": 30.52}, "how_its_cells_were_made": "The learned potential PET-MAD-S 1.6 cooled 6 melts of about 102 atoms (starting temperature 4300 to 4500 K) at 95 to 290 K/ps, with its pressure corrected to DFT's, to 45% of their starting temperature, and then to 300 K in a few ps. VASP, in r²SCAN+rVV10 without spin, then relaxed each glass's atoms and volume at 0 K. Springs kept the hot anions from pairing. So fast a quench leaves more disorder than a real glass has, and the composition may really crystallise or unmix.", "cell": "Number 3 of 6. One cell's values scatter about the glass's.", "atoms_in_the_cell": {"Al": 12, "Hf": 29, "N": 30, "O": 31}, "structure": {"method": "A learned potential's quench, last relaxed in r²SCAN+rVV10 by our DFT code.", "cubic_cell_side_angstrom": 10.842, "positions_angstrom": {"Al": [[10.76, 4.6, 8.85], [0.37, 0.22, 4.89], [9.6, 9.27, 9.05], [7.47, 8.18, 7.73], [2.47, 6.54, 7.64], [1.72, 4.37, 3.02], [2.55, 1.78, 3.08], [8.35, 0.94, 4.29], [8.53, 6.89, 10.62], [6.21, 3.6, 5.05], [5.73, 2.64, 9.21], [0.78, 5.19, 5.95]], "Hf": [[2.87, 9.38, 5.1], [3.55, 3.26, 5.88], [6.14, 5.51, 7.32], [0.4, 6.8, 10.82], [0.79, 1.95, 7.94], [4.51, 8.71, 7.82], [5.81, 0.31, 6.02], [5.18, 8.54, 2.92], [0.32, 2.02, 0.61], [8.14, 3.48, 2.45], [10.43, 8.23, 6.0], [5.3, 5.94, 10.2], [3.03, 6.67, 1.71], [4.86, 3.95, 1.95], [3.66, 0.86, 8.19], [6.1, 8.84, 10.83], [7.8, 1.02, 8.28], [4.26, 0.63, 0.39], [5.67, 0.81, 3.11], [9.21, 3.05, 6.29], [2.8, 4.05, 9.52], [1.18, 9.94, 2.03], [3.79, 6.29, 4.81], [10.48, 6.44, 2.98], [9.04, 9.02, 2.54], [7.58, 6.58, 4.3], [2.08, 9.48, 9.81], [8.19, 3.74, 10.06], [8.31, 0.76, 0.67]], "N": [[3.47, 7.68, 6.33], [1.13, 5.71, 1.54], [3.2, 7.9, 3.42], [6.98, 1.66, 10.17], [1.84, 0.2, 3.66], [3.85, 4.84, 0.33], [9.31, 2.78, 0.8], [9.49, 5.46, 9.89], [10.76, 4.1, 7.09], [10.42, 0.1, 1.23], [3.51, 5.07, 3.05], [0.59, 5.18, 4.19], [5.22, 2.05, 4.91], [9.3, 7.63, 4.37], [4.99, 4.74, 5.84], [0.96, 9.59, 5.81], [4.74, 7.62, 0.95], [8.91, 2.7, 8.39], [6.36, 4.39, 9.07], [5.68, 1.55, 7.75], [5.87, 7.32, 8.58], [2.69, 2.65, 7.63], [7.51, 1.43, 2.49], [9.66, 7.46, 1.11], [4.35, 10.06, 9.61], [1.65, 0.31, 8.73], [4.18, 1.99, 2.09], [0.84, 3.12, 9.73], [5.4, 10.23, 1.51], [3.92, 10.43, 6.64]], "O": [[8.9, 2.69, 4.25], [4.11, 2.31, 9.92], [6.76, 4.04, 0.93], [6.91, 6.77, 0.24], [6.4, 4.23, 3.43], [2.36, 2.99, 4.35], [9.68, 10.65, 4.02], [1.82, 8.26, 0.7], [8.18, 8.25, 9.47], [2.38, 0.1, 0.63], [7.0, 10.61, 4.4], [0.26, 8.5, 2.96], [4.66, 10.11, 4.16], [9.16, 8.96, 7.35], [7.54, 4.26, 6.07], [8.72, 5.37, 3.05], [3.89, 5.45, 8.47], [9.11, 0.04, 9.46], [0.25, 8.55, 9.5], [5.59, 7.06, 4.37], [7.99, 1.2, 6.2], [1.42, 2.81, 2.05], [1.4, 5.66, 9.11], [10.79, 1.5, 6.08], [7.85, 9.63, 0.91], [0.73, 6.8, 6.78], [7.23, 8.06, 2.89], [2.53, 5.13, 6.22], [6.52, 9.65, 7.38], [7.47, 6.88, 6.46], [2.83, 7.94, 8.79]]}}, "density": {"method": "The volume that VASP's r²SCAN+rVV10 gave after the learned potential's quench.", "known_error": "It was 4% from the measured density (root mean square) in 45 oxide glasses and dense films.", "g_per_cm3": 8.36}, "thermal_conductivity": {"method": "Calculated by the harmonic theory of Allen and Feldman, in r²SCAN+rVV10 without spin, by our plane-wave PAW DFT code. That relaxed the cell's atoms again at its volume, to 0.003 eV/Å, and found its force constants by perturbation theory, at 500 eV and Γ. They were interpolated to 4×4×4 wavevectors, with the long-ranged forces of the Born charges. A mode's diffusivity sums its couplings to the others by the heat flux, and we gave that sum's delta function a Gaussian's standard deviation of 1.2 meV, which is four spacings of the lower half of the modes. The modes have Bose–Einstein statistics, and the structure is frozen at every temperature. Anharmonicity, the long free paths of sound waves, any electrons' heat and a film's interfaces are left out.", "known_error": "It usually reads low, and it failed its check on films. For about 55 bulk oxide glasses at room temperature, it gave a median 0.8 of the measured value, and 0.65 to 1.1 for eight in ten. About a quarter of those were measured as diffusivities, which we multiplied by our own heat capacities. For 19 oxide and nitride films the median was 0.8 too, but that range was 0.5 to 1.6, and it predicted the changes between one laboratory's films no better than assuming none. In–Zn and In–Ga–Zn oxides read 0.45 to 0.75, and no oxide of Hf or Zr could be checked. Other temperatures are nearly unchecked, and the cold values can be much lower still, as Si₃N₄'s was at 100 K.", "at_300_k_w_per_m_k": 0.751, "along_x_y_and_z_at_300_k_w_per_m_k": [0.739, 0.742, 0.773], "by_temperature_w_per_m_k": {"100 K": 0.344, "150 K": 0.483, "200 K": 0.597, "250 K": 0.685, "300 K": 0.751, "400 K": 0.837, "500 K": 0.887, "600 K": 0.917}}, "dielectric_response": {"method": "Perturbation theory in r²SCAN+rVV10 by our DFT code, on a shifted 2×2×2 mesh, with the ions' part from the harmonic modes at Γ. One soft mode can dominate that part in a cell.", "known_error": "These weren't themselves checked against measurements. In 356 oxide cells both constants were a median 2% above those of a method in VASP, whose static constant erred by about 25% against measured oxides. That one was 1.6 to 1.8 times too high for five of nine films with much La or Zr, and only 0.4 to 0.6 of the four highest measured constants, those of Nb₂O₅, SrTa₂O₆, LaLuO₃ and a bismuth borate.", "electronic_dielectric_constant": 5.38, "static_dielectric_constant": 19.9, "mean_born_charges_e": {"Al": 2.94, "Hf": 4.74, "N": -3.17, "O": -2.5}}, "notes_on_the_results": {"remarks": ["1 of the 6 melts showed Bragg peaks at first, and ended amorphous only when cooled again, faster."]}, "run_times": ["r²SCAN+rVV10 relaxation, perturbation theory with a field and Allen–Feldman sums in our DFT code (102 atoms): 902 s on 16 vCPUs (AMD EPYC)."]}